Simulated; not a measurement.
{"formula": "La2YAg2", "space_group": "P2_1/m", "property": "plasma frequency and Fermi velocity", "method": {"name": "r²SCAN", "program": "The DFT code and BoltzTraP2 26.3.1", "known_error": "In our tests on 28 metals, its plasma frequencies missed the measured ones by 13% in the median and were mostly too high, most of all in the magnets Fe and FeSn, at 1.7 and 2.6 times the measured."}, "notes": ["BoltzTraP2 interpolated the bands from 1494 irreducible k-points. The sums over the Fermi surface are at 300 K, without spin–orbit coupling. The plasma frequency is Drude's, unscreened. All electrons are taken to have one mean free path λ, which isn't calculated. Correlations that make electrons heavier are left out."], "structure": {"cell": {"a": 6.686, "b": 5.084, "c": 8.815, "beta": 109.26}, "sites": [["La", "2e", 0.0932, 0.25, 0.373], ["La", "2e", 0.1211, 0.25, 0.9571], ["Y", "2e", 0.5406, 0.25, 0.761], ["Ag", "2e", 0.6089, 0.25, 0.4419], ["Ag", "2e", 0.6286, 0.25, 0.1134]], "relaxed_in": "r²SCAN", "starting_structure": "a calculated one from the Alexandria database"}, "values": {"plasma_frequency_eV": 2.62, "rms_fermi_velocity_1e5_m_per_s": 2.85, "resistivity_times_mean_free_path_1e-16_ohm_m2": 22.1, "lowest_plasma_frequency_eV": 2.35, "highest_plasma_frequency_eV": 2.83, "resistivity_times_mean_free_path_along_best_axis_1e-16_ohm_m2": 19.6, "resistivity_times_mean_free_path_along_worst_axis_1e-16_ohm_m2": 26.1}, "ground_state": {"method": "r²SCAN", "program": "dft", "energy_above_hull_meV_per_atom": 37, "magnetic_order": "none"}, "notes_on_the_results": {"notes": ["The plasma frequency is 2.83 eV at 12° from [10−1], 2.66 along b and 2.35 at 5° from [101], with a root mean square of 2.62. On their own k-mesh, these sums have 0.91 states per eV and atom at the Fermi level.", "The resistivity times λ is 19.6 × 10⁻¹⁶ Ω m² at 12° from [10−1], 21.5 along b and 26.1 at 4° from [101], with a harmonic mean of 22.1."]}, "run_times": {"this_property": ["r²SCAN single point with band energies, 8 runs (10 atoms, 168 k-points): from 14 s (bands at 320 k-points) to 79 s (bands at 747 k-points) on 16 vCPUs, summing to 5.0 min.", "BoltzTraP2, band interpolation and Boltzmann transport, 4 runs (10 atoms): from 3 s (8 bands, 84 irreducible k-points) to 10 s (10 bands, 1,494 irreducible k-points) on 4 vCPUs (Intel Xeon), summing to 19 s.", "Together these used 82 vCPU-minutes."]}}